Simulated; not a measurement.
{"formula": "BaAgAs", "space_group": "P6_3/mmc", "property": "point defect", "of": {"defect": "As vacancy"}, "method": {"name": "HSE06 supercell at one k-point, with the atoms held where r²SCAN+rVV10 left them after a search in PBEsol, and corrected for its size", "program": "VASP 6.6.1, with our DFT code for the band gap and the permittivities, and pydefect 0.10.1 for the correction", "known_error": "Seven anion vacancies' levels were 0.5 eV from measured ones on average."}, "caution": "Some of these results are doubtful; see the notes after them.", "structure": {"cell": {"a": 4.607, "c": 8.91}, "sites": [["Ba", "2a", 0, 0, 0], ["Ag", "2c", "1/3", "2/3", 0.25], ["As", "2d", "1/3", "2/3", 0.75]], "relaxed_in": "r²SCAN+rVV10", "starting_structure": "a measured one from the Crystallography Open Database"}, "values": {"host_band_gap_eV": 0.69, "stable_charges": null, "transition_levels": [{"charges": "+1/0", "above_valence_band_eV": null, "below_conduction_band_eV": null}]}, "ground_state": {"method": "r²SCAN+rVV10", "program": "our DFT code", "energy_above_hull_meV_per_atom": 0, "magnetic_order": "none"}, "notes_on_the_results": {"notes": ["Charges from +3 to −1 were calculated, in a supercell of 48 atoms whose images lie 12.0 Å apart. There, at one mean-value k-point, away from Γ, VASP relaxed 13 defect structures with PBEsol, and then, with r²SCAN+rVV10, the best at each charge that the defect held. A relaxation stops, often at its first step in the second functional, once it is predicted to gain under 4 meV more in the first or 8 meV in the second, and that gain is counted. One that runs out of steps may have up to 50 meV left. The size correction (after Kumagai and Oba) uses a static permittivity of 20 to 22 by axis, from our DFT code's perturbation theory with r²SCAN. That functional gives this crystal a direct gap of only 0.41 eV, so the permittivity is a rough one, from a coarse k-mesh that avoids the points of high symmetry.", "VASP then ran HSE06 on three of the defect's structures and on the perfect cell, with the atoms held. Those are the states that were stable in r²SCAN or might become so, and the hybrid hasn't tested any other charge. The valence-band top is the perfect cell's highest level, moved by r²SCAN's step from its k-point to the true top, and the gap of 0.7 eV is HSE06's by our DFT code.", "The study in r²SCAN has these doubts. A separate search, for the crystal's neutral vacancies, which our DFT code relaxed from a learned potential's guesses, found this defect lower, with a formation energy at the valence-band top of 1.20 eV at a charge of 0. So which charges are stable isn't settled, nor is any level or energy that this undercuts. The hybrid ran only on its structures, so a level beside a charge of +1 and 0 isn't settled here either.", "A carrier is widely spread in the hybrid. In so small a cell its exchange with itself and the size correction then make its level too deep, so that isn't settled.", "As the Fermi level rises through the gap, the defect's charge seems to go from +1 to 0. (+1/0) isn't settled, and came out 0.56 eV above the valence-band top and 0.13 eV below the conduction-band bottom. No negative state was found to be stable in the gap (though the crossing (0/−1) lies only 0.04 eV inside the conduction band).", "Counting from the valence-band top, the study from r²SCAN+rVV10's energies, in the same gap, has (+1/0) at 0.60 eV. Not all of that study's levels are settled.", "At a charge of +1, its 3 nearest Ag (at first 2.66 Å away) move about 0.05 Å outwards. At a charge of 0, with one unpaired electron and 32% of the atoms' spin on two Ag, its 3 nearest Ag (at first 2.66 Å away) move by under 0.05 Å on average.", "At a charge of 0 a carrier has a wide orbital, which in so small a cell gains up to 0.10 eV too much by exchange with itself, so it may be bound that much less.", "The remaining notes are on the crystal's structure and ground state.", "In r²SCAN+rVV10, a gap as narrow as this crystal's is often half the real one, or less."]}, "run_times": {"this_property": ["Our DFT code, r²SCAN single point, 2 runs (6 atoms): 6 s (75 k-points) and 8 s (320 k-points) on 4 vCPUs (AMD EPYC).", "Our DFT code, r²SCAN single point with band energies, 2 runs (6 atoms, 196 k-points): 8 s (bands at 3 k-points) and 19 s (bands at 76 k-points) on 4 vCPUs (AMD EPYC).", "Our DFT code, HSE06 single point (6 atoms, 108 k-points): 23 s on 16 vCPUs (Intel Xeon).", "Our DFT code, r²SCAN single point with band energies (6 atoms, 196 k-points, bands at 4 k-points): 10 s on 4 vCPUs (Intel Xeon).", "Our DFT code, r²SCAN DFPT permittivity and Born charges with their ground state (6 atoms, 75 k-points): 5.0 min on 4 vCPUs (Intel Xeon).", "Our DFT code, r²SCAN DFPT Γ-point phonons with their ground state (6 atoms, 75 k-points): 16 min on 4 vCPUs (Intel Xeon).", "pydefect, finite-size charge corrections, 17 runs: 2 to 3 s each on 4 vCPUs, summing to 37 s.", "Its runs, timed or not, include those on the perfect crystal, and the semilocal search for the defect's structures."]}}